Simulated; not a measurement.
{"formula": "Mg4Ni3Sn8", "space_group": "P-4m2", "property": "orbital make-up of the electronic states", "method": {"name": "r²SCAN, with Löwdin's projections of the states", "program": "our DFT code", "known_error": "In our tests on 61 crystals, our DFT code and VASP agreed within 0.05 eV on a centre and 1 point on a share nine times in ten, but another choice of orbitals often changes a share by 10 to 60% of itself, and typically moves a centre by 0.1 eV, or by 0.3 for an early metal's d and 0.7 for a metal's p."}, "notes": ["Our DFT code projects the states on free atoms' orbitals, made orthogonal by Löwdin's method, and our own script averages over energy, so counts and shares are approximate.", "A shell's centre is the mean energy of the middle 80% of its filled states, over all its element's atoms, and its marks are the means around their 10% and 90% points. Its count includes its share of the bonds, so a formally empty shell has one too.", "Energies are from the Fermi level, and states are counted down to −12 eV, or −17 for Sn 5s and Sn 5p. A shell may have gaps between its marks, so its centre is a mean and needn't be a level. Weight in a distant band can pull a mark far out, and the centre too.", "Densities of states are of both spins, and are converged to about 5%, except beside narrow peaks and in dips. Those at the Fermi level are averaged over about 0.1 eV, so beside a steep edge they take in its tail.", "The rest of the states lies in shells that aren't named, such as most elements' outer s, or in no orbital, as between the atoms. Most metals' empty p shells aren't projected on, so their neighbours' counts and shares take in part of that weight.", "These states are calculated without spin–orbit coupling, which would split Sn 5p.", "The remaining notes are on the crystal's structure and ground state.", "r²SCAN puts grey tin, the reference for Sn, about 0.1 eV per atom too far below white tin, the metal (against the real difference in Mehl et al., arXiv:2010.07168). So a metal's formation energy can be about 0.1 eV too high for each Sn atom, as our fit to measured intermetallics also finds, with a wide scatter. That changes its energy above the hull only where elemental Sn is a competing phase."], "structure": {"cell": {"a": 4.27, "c": 17.716}, "sites": [["Mg", "2g", 0, 0.5, 0.0959], ["Mg", "2g", 0, 0.5, 0.5912], ["Ni", "1a", 0, 0, 0], ["Ni", "1b", 0.5, 0.5, 0], ["Ni", "1c", 0.5, 0.5, 0.5], ["Sn", "2e", 0, 0, 0.2855], ["Sn", "2f", 0.5, 0.5, 0.2275], ["Sn", "2g", 0, 0.5, 0.4217], ["Sn", "2g", 0, 0.5, 0.9156]], "relaxed_in": "r²SCAN", "starting_structure": "a calculated one from the Alexandria database"}, "values": {"filled_shells": {"Ni 3d": {"electrons_per_atom": 9.0, "centre_eV": -1.93, "lower_mark_eV": -3.1, "upper_mark_eV": -0.9}, "Sn 5s": {"electrons_per_atom": 1.6, "centre_eV": -7.21, "lower_mark_eV": -9.7, "upper_mark_eV": -2.5}, "Sn 5p": {"electrons_per_atom": 2.9, "centre_eV": -3.0, "lower_mark_eV": -7.0, "upper_mark_eV": -0.6}}, "states_at_the_fermi_level_per_eV_per_atom": 0.48, "mean_states_per_eV_per_atom_in_ranges_from_the_fermi_level": {"−1.5 to 0 eV": 0.66, "−0.3 to 0 eV": 0.48, "0 to 0.3 eV": 0.43, "0 to 1.5 eV": 0.38}, "shares_at_the_fermi_level_percent": {"Sn 5p": 57, "Ni 3d": 23, "Sn 5s": 8, "the rest": 12}, "states_at_the_fermi_level_per_eV_per_atom_of_its_element": {"Ni 3d": 0.54, "Sn 5s": 0.075, "Sn 5p": 0.51}}, "ground_state": {"method": "r²SCAN", "program": "our DFT code", "energy_above_hull_meV_per_atom": 103, "magnetic_order": "none"}, "notes_on_the_results": {"notes": ["Within 1.5 eV of the Fermi level the density of states, per eV and atom and averaged over about 0.1 eV, is highest (1.36) at the lower end of that range. Within 1.5 eV of the Fermi level it is lowest (0.30) at +0.65 eV."]}, "run_times": {"this_property": ["Our DFT code, r²SCAN single point with density of states (15 atoms, 192 k-points, 900-point k-mesh for the density of states): 33 s on 16 vCPUs (AMD EPYC)."]}}